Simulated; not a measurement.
{"formula": "ZrSeS", "space_group": "Pmn2_1", "property": "band gap under pressure", "method": {"name": "r²SCAN+rVV10, from cells of slightly less and more volume with the shape and atoms relaxed, at 0 K", "program": "dft", "known_error": "In our tests of r²SCAN on nine mostly stiff crystals without moments, the gap's dE/d ln V was on average 1.0 eV from the measured one and its dE/dP 7 meV per GPa, though a soft crystal's error per GPa can be many times that."}, "notes": ["Its molecules, chains or layers are only weakly bound to one another, so the modulus, and any slope per GPa, is rough."], "caution": "Some of these results are doubtful; see the notes after them.", "structure": {"cell": {"a": 3.734, "b": 6.461, "c": 12.263}, "sites": [["Zr", "2a", 0, 0.0667, 0], ["Zr", "2a", 0, 0.4242, 0.4977], ["Se", "2a", 0, 0.4033, 0.1284], ["Se", "2a", 0, 0.7612, 0.3689], ["S", "2a", 0, 0.0937, 0.6144], ["S", "2a", 0, 0.7366, 0.8833]], "relaxed_in": "r²SCAN+rVV10", "starting_structure": "a calculated one from the Open Quantum Materials Database"}, "values": {"gap_slope_with_pressure_meV_per_GPa": null, "gap_slope_with_log_volume_eV": null, "least_direct_gap_slope_with_log_volume_eV": null, "hydrostatic_bulk_modulus_GPa": 27.3}, "ground_state": {"method": "r²SCAN+rVV10", "program": "dft", "energy_above_hull_meV_per_atom": 5, "band_gap_eV": 0.98, "magnetic_order": "none"}, "notes_on_the_results": {"notes": ["With 2% less and more volume (steps of 0.02 in ln V), and the shape and atoms relaxed, the pressure changes by +0.61 and −0.48 GPa, which is a bulk modulus of 27.3 GPa. Each 1% of volume changes a by 0.13%, b by 0.13% and c by 0.74%.", "The r²SCAN+rVV10 gap changes by −56 meV when squeezed and by +36 meV when stretched. Those make no single slope. The squeezed side alone gives a dE/d ln V of 2.78 eV and the stretched side 1.82, and neither counts as a result.", "The least direct gap changes by −54 meV when squeezed and by +27 meV when stretched. Those make no single slope. The squeezed side alone gives a dE/d ln V of 2.69 eV and the stretched side 1.33, and neither counts as a result.", "The remaining notes are on the crystal's structure and ground state.", "At its size, the gap in r²SCAN+rVV10 is typically 20 to 40% too narrow, by our tests, and can be under half the real one."]}, "run_times": {"this_property": ["r²SCAN+rVV10 relaxation in a fixed cell, 6 runs (12 atoms, 150 k-points): from 10 s (1 step) to 25 s (5 steps) on 16 vCPUs (AMD EPYC), summing to 1.8 min.", "r²SCAN+rVV10 single point with band energies, 3 runs (12 atoms, bands at 23 k-points): from 14 s (30 k-points) to 34 s (80 k-points) on 4 vCPUs (Intel Xeon), summing to 66 s.", "Together these used 33 vCPU-minutes."]}}